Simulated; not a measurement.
{"material": "amorphous B₀.₆Y₀.₄O₀.₉₁N₀.₃₉ on 4H-SiC", "family": "amorphous insulators on GaN and silicon carbide", "design": {"channel": "4H-SiC", "host": "B", "guest": "Y", "share": 0.4, "nitrogen": 0.3}, "what": "band alignment of amorphous B₀.₆Y₀.₄O₀.₉₁N₀.₃₉ on 4H-SiC(0001)", "method": "The line-up is the mean of 10 stacks in r²SCAN, and the insulator's edges are the median of 6 vibrating cells in dielectric-dependent PBE0. All were quenched with the learned potential PET-MAD. The channel's edges are HSE06's, with spin–orbit coupling. The code is our DFT code, but for the channel's lattice and spin–orbit shift and the permittivity, which are VASP's. The interfaces are abrupt, with no interlayer. A stack has a gap if r²SCAN gives it over 0.3 eV at its one k-point. The others are averaged in, and the barriers are unsound if they are the majority. The optical permittivity is from r²SCAN in VASP.", "check_against_measurements": {"summary": "Barriers for holes were compared with 18 photoemission values from three groups, mostly of simple oxides on GaN. A change of insulator within one group's values was 0.63 eV off, against 1.03 eV for predicting no change, but among the metal oxides alone it was hardly better than predicting no change. Barriers for electrons failed the same check (1.6 eV off, no better than no change), and oxynitrides, the interface's own dipole and the other properties are unchecked.", "properties": {"barrier for holes": {"bar": "missed, with an error in a change of 0.63 eV, where 0.5 was allowed and predicting no change gives 1.03", "least_change_taken_as_resolved": "0.65 eV"}}, "failed": {"barrier for electrons": "an error in a change of 1.63 eV, against a bar of 0.50 and 1.60 for predicting no change"}}, "known_limit": "Against 12 measured cases on GaN and SiC, ten of this method's conduction edges were within about 0.8 eV, as often high as low. MgO's was about 3 eV too low, and that of an oxide of Al and Ti 1.5 eV too high. So a change in the barrier for electrons between insulators was no better than predicting none.", "caveats": ["By our own rule, a cell is partly crystallised if its cations' strongest Bragg peak is over half a perfect crystal's. Glassy ones have 0.15 to 0.4 of it, and some lie between.", "The hybrid's gaps of these glasses can miss those of real films by about 2 eV either way. Silica's is 9.9 eV against a measured 8.9 (Afanas'ev and Stesmans, 2000), and MgO's barriers on GaN are 2.3 eV for holes and 0.1 for electrons, against a measured 1.2 and 2.8 (Supardan and colleagues, 2019)."], "percent_of_stacks_with_a_gap": 100.0, "channel_gap_ev": 3.137, "values": {"electron_barrier_ev": 1.042, "hole_barrier_ev": 1.433, "insulator_gap_ev": 5.611, "density_g_cm3": 3.642, "optical_permittivity": 3.391}, "standard_errors_of_sampling": {"electron_barrier_ev": 0.127, "hole_barrier_ev": 0.111, "insulator_gap_ev": 0.074, "density_g_cm3": 0.052, "optical_permittivity": 0.045}, "partly_crystallised_but_counted_with_the_rest": {"stacks": "0 of 10", "cells_of_the_glass": "0 of 6"}, "definitions": "The barrier for holes is the channel's valence edge less the insulator's, and that for electrons is the insulator's conduction edge less the channel's. By our own rule, the glass's valence edge passes over one filled level for every 20 anions, which in oxides usually puts it 0.2 to 0.7 eV under the highest, and with nitrogen can put it further. Its conduction edge passes over up to as many empty levels that are spread over fewer than ten atoms.", "run_times": ["r²SCAN and HSE06 on the channel's crystal in our DFT code (8 atoms): 8 s on 16 vCPUs (Intel Xeon).", "melt, quench and vibrations of the glass with PET-MAD, 6 runs (120 atoms): 2,911 to 3,081 s each on 4 vCPUs (AMD EPYC).", "r²SCAN relaxation of the glass in our DFT code, 6 runs (120 atoms): 282 to 682 s each on 16 vCPUs (Intel Xeon).", "levels of the glass in our DFT code, once with HSE06 and twice with dielectric-dependent PBE0, 6 runs (120 atoms): 299 to 639 s each on 16 vCPUs (Intel Xeon).", "melt and quench of the insulator on the channel with PET-MAD, 10 runs (294 atoms): 833 to 1,771 s each on 16 vCPUs (AMD EPYC, Intel Xeon).", "r²SCAN relaxation of the stack in our DFT code, 10 runs (390 atoms): 203 to 531 s each on 16 vCPUs (Intel Xeon)."]}